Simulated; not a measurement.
{"material": "amorphous SiO₂/largely crystalline HfO₂ with an oxide layer of 75% Al and 25% Ce", "family": "dipole layers between amorphous silica and largely crystalline hafnia", "design": {"dopant": "Al", "codopant": "Ce", "share": 25}, "added_cations_1e14_per_cm2": {"Al": 5.44, "Ce": 1.81}, "method": "Learned potentials made this structure. NEP89 quenched the two films, and PET-MAD relaxed them, and then, with every mass set to 25 u, melted the middle of the stack at 5000 K, held it at 3200 K for 4.5 ps, cooled it to 1400 K in 9 ps and then to 100 K, and relaxed it. r²SCAN at 500 eV (PAW, Γ point, dipole correction) then relaxed it for up to 12 steps, towards 0.12 eV/Å. Atoms tagged 0 stayed where the potentials put them, and those tagged 2 moved as one body. The undoped stacks' and crystalline oxides' values were calculated beforehand in the DFT code, with the same PAW files. A threshold shift is the vacuum step of a blank, which is the same stack with a layer of HfO₂, less this stack's.", "check_against_measurements": "This method missed its check: for six elements, differences between mean shifts were 0.32 V off, where 0.25 was allowed and predicting no change gives 0.44. That supports a large change's direction, and not its size. The other quantities are unchecked. Measured with Al alone, in other stacks: +40 mV for each 10¹⁴/cm² (Suarez-Segovia et al., IEEE Electron Device Letters), and +0.12 V for 0.56 nm of its oxide (Zheng et al., IEEE Transactions on Electron Devices, 2022). No measured shift was compared for Ce.", "limits": "There is no silicon channel, gate metal or fixed charge, and the layer was put at the interface by hand. The potentials have no explicit long-range electrostatics. PET-MAD's energies favour large dipoles more than r²SCAN's do, so it probably exaggerates differences between layers. The slab's free faces can set its gap. The melt's height is fixed by an assumed volume for each oxide, which the added thickness mostly repeats.", "note": "This is one small glass. Its step scatters from glass to glass by 0.6 to 1.2 V, depending on the layer, so only the mean of many is a prediction. A state's shares are as the DFT code divides it among the atoms, and another division would give other shares.", "zero_of_the_shifts": "The blank only adds HfO₂ to HfO₂, which should shift nothing, yet its vacuum step lies 0.26 ± 0.05 V from that of the stack with no layer, for an unknown cause. So the zero of these shifts is unsure by about that much, and those from the blank were mostly more negative than the measured ones. This layer's mean shift is negative from the blank and positive from the stack with no layer, so the calculation doesn't show which way it moves a threshold.", "threshold_shift_of_all_cells_V": {"mean": -0.021, "standard_error": 0.073, "cells": 122, "mean_from_the_stack_with_no_layer": 0.248}, "r2SCAN": {"vacuum_step_hafnia_less_silica_eV": -2.306, "slab_gap_eV": 1.75, "highest_filled_state_shares": {"O": 0.94, "Si": 0.0, "Hf": 0.06, "Al": 0.0, "Ce": 0.0}, "lowest_empty_state_shares": {"O": 0.03, "Si": 0.0, "Hf": 0.0, "Al": 0.0, "Ce": 0.97}, "threshold_shift_V": 0.878, "largest_force_left_eV_per_angstrom": 0.076, "dopants": {"Al": {"effective_coordination_number": 4.24, "oxygen_bond_angstrom": 1.801, "share_of_its_oxygens_on_Si": 0.5, "share_of_its_oxygens_on_Hf": 0.54}, "Ce": {"effective_coordination_number": 3.78, "oxygen_bond_angstrom": 2.152, "share_of_its_oxygens_on_Si": 0.43, "share_of_its_oxygens_on_Hf": 0.29}}, "Si_O_Si_bridges": 38, "oxygens_on_one_Si": 20, "O_O_bonds": 0}, "structure_from_the_learned_potentials": {"cell_angstrom": [10.5, 10.5, 29.0], "elements": "O Si Si Si O O O Si O O O Si Si O Si O Si Si Si O Si O O Si O O O Si Si O O O O O Si O O Si O O Si O O O O Si O O Si O O O O Si O Si O O O Si Si O O Si O O O O O O O O O O O O O O O Hf O O O Hf O O O Hf O O Hf O Hf O O O O Hf O O O Hf O O Hf O O Hf Hf Hf O O O Hf O Hf O O O O O Hf Hf Hf Hf O O O Hf Hf O O Hf O O O Hf Hf Hf O Hf O O O O O Al Al O O Al Al O O O O O O O Al Ce Ce O Al O", "tags": "001111000001101110010001101001100011101001111100110101001111100011011110122121111112121212212111211222211221211221212212121221111222122211212221111111111111111111111", "positions_angstrom": [[3.377, 3.662, 6.014], [4.443, 4.417, 6.998], [7.24, 6.691, 9.164], [6.808, 5.939, 16.622], [7.829, 6.369, 13.483], [0.396, 6.079, 11.751], [4.053, 10.207, 8.462], [3.452, 9.07, 7.46], [10.32, 10.194, 5.827], [0.429, 7.787, 7.111], [9.6, 4.135, 7.325], [5.067, 0.376, 15.181], [5.06, 0.223, 9.571], [0.727, 4.237, 5.37], [3.994, 5.371, 13.803], [5.301, 1.726, 9.044], [0.724, 7.585, 11.428], [1.226, 7.245, 8.459], [0.24, 4.218, 8.444], [1.219, 8.357, 14.896], [5.361, 7.169, 6.942], [0.87, 9.965, 8.282], [9.397, 2.346, 5.336], [8.718, 9.438, 12.736], [0.501, 1.372, 10.27], [4.699, 8.564, 6.555], [6.144, 3.508, 10.507], [9.644, 3.925, 5.738], [10.428, 0.563, 8.957], [2.038, 8.265, 12.064], [9.046, 10.391, 9.358], [4.219, 6.012, 6.875], [7.773, 5.666, 7.97], [6.551, 6.678, 5.95], [10.201, 2.667, 10.982], [10.372, 7.164, 17.796], [10.237, 3.845, 9.886], [0.819, 9.331, 6.782], [0.46, 3.173, 12.324], [2.749, 7.837, 8.297], [1.814, 3.294, 6.217], [8.265, 7.94, 9.263], [9.109, 0.38, 13.363], [4.725, 1.315, 16.471], [5.333, 5.606, 12.799], [8.949, 6.144, 14.643], [6.019, 4.172, 6.605], [0.948, 5.666, 8.555], [7.892, 9.414, 9.814], [6.441, 9.922, 9.393], [9.992, 1.498, 7.704], [10.159, 8.632, 12.447], [1.41, 1.772, 5.806], [4.762, 3.079, 9.726], [2.364, 9.515, 6.331], [7.235, 5.285, 6.46], [4.94, 9.307, 15.699], [3.6, 2.88, 10.838], [0.616, 7.863, 9.848], [7.238, 2.932, 11.58], [6.888, 5.682, 12.304], [4.112, 3.984, 8.522], [5.928, 7.349, 8.47], [10.37, 1.303, 6.122], [6.988, 6.25, 10.738], [8.629, 2.263, 11.036], [1.483, 3.366, 7.814], [7.866, 9.424, 11.406], [4.337, 0.19, 11.021], [7.7, 4.287, 12.308], [10.267, 5.352, 14.274], [8.346, 4.826, 5.344], [1.54, 1.374, 19.947], [3.412, 5.343, 21.846], [10.411, 0.092, 21.843], [1.554, 3.99, 20.034], [6.911, 7.87, 21.656], [2.616, 4.922, 13.091], [6.924, 1.509, 18.132], [3.555, 8.067, 19.447], [5.131, 3.999, 19.614], [1.292, 0.06, 16.413], [5.29, 9.198, 19.76], [10.412, 3.869, 23.232], [3.191, 9.827, 18.485], [8.66, 2.576, 23.603], [8.678, 1.534, 20.036], [1.661, 1.206, 22.125], [4.228, 0.868, 13.946], [5.161, 7.828, 23.611], [3.412, 3.868, 23.228], [6.204, 7.131, 15.724], [5.163, 1.205, 22.126], [7.357, 6.751, 17.935], [3.358, 4.384, 17.888], [9.029, 9.974, 16.411], [3.41, 2.617, 21.642], [8.615, 0.36, 18.324], [2.858, 1.875, 17.949], [1.665, 5.016, 23.662], [3.411, 0.09, 21.84], [8.662, 6.461, 22.143], [1.661, 2.575, 23.596], [4.386, 4.179, 14.865], [0.19, 8.751, 16.454], [8.662, 10.272, 23.659], [10.412, 5.345, 21.85], [6.952, 8.063, 19.476], [10.411, 9.125, 23.238], [5.097, 0.245, 18.354], [6.775, 9.475, 17.774], [5.162, 2.574, 23.598], [10.404, 2.621, 21.644], [9.206, 5.51, 18.121], [5.162, 5.014, 23.661], [10.406, 8.068, 19.626], [10.403, 7.872, 21.657], [8.659, 7.829, 23.618], [5.129, 6.626, 19.865], [6.91, 2.618, 21.643], [5.848, 4.835, 17.204], [8.661, 1.208, 22.128], [6.811, 2.882, 19.606], [5.164, 6.457, 22.139], [6.913, 3.868, 23.231], [8.591, 9.258, 19.617], [5.066, 1.437, 19.943], [4.081, 7.133, 17.64], [3.529, 3.12, 16.302], [3.412, 9.124, 23.235], [6.914, 5.344, 21.848], [1.663, 10.271, 23.656], [10.44, 2.891, 19.477], [5.16, 10.27, 23.657], [1.659, 7.829, 23.61], [8.663, 5.016, 23.663], [7.354, 8.957, 15.671], [3.146, 3.035, 19.573], [6.912, 9.123, 23.237], [8.406, 4.046, 19.316], [1.662, 6.458, 22.14], [6.912, 0.09, 21.843], [3.409, 7.868, 21.654], [8.831, 6.676, 19.959], [6.707, 1.926, 12.713], [1.464, 0.374, 13.368], [7.776, 1.414, 13.985], [4.435, 7.592, 15.929], [0.059, 4.22, 17.928], [9.07, 7.596, 15.462], [0.869, 4.879, 12.923], [1.654, 0.493, 18.219], [8.218, 5.325, 16.025], [1.856, 2.871, 15.371], [6.712, 0.434, 15.06], [10.253, 1.54, 17.924], [7.635, 8.883, 13.778], [1.746, 7.247, 19.935], [8.827, 2.354, 15.021], [1.312, 9.137, 13.375], [3.04, 1.382, 12.213], [0.211, 1.587, 15.223], [0.466, 9.596, 18.512], [4.715, 5.401, 18.475], [3.739, 6.734, 14.652]]}, "structure_after_r2SCAN": {"cell_angstrom": [10.5, 10.5, 29.0], "elements": "O Si Si Si O O O Si O O O Si Si O Si O Si Si Si O Si O O Si O O O Si Si O O O O O Si O O Si O O Si O O O O Si O O Si O O O O Si O Si O O O Si Si O O Si O O O O O O O O O O O O O O O Hf O O O Hf O O O Hf O O Hf O Hf O O O O Hf O O O Hf O O Hf O O Hf Hf Hf O O O Hf O Hf O O O O O Hf Hf Hf Hf O O O Hf Hf O O Hf O O O Hf Hf Hf O Hf O O O O O Al Al O O Al Al O O O O O O O Al Ce Ce O Al O", "tags": "001111000001101110010001101001100011101001111100110101001111100011011110122121111112121212212111211222211221211221212212121221111222122211212221111111111111111111111", "positions_angstrom": [[3.377, 3.662, 6.014], [4.443, 4.417, 6.998], [7.263, 6.708, 9.128], [6.907, 5.836, 16.48], [7.953, 6.297, 13.395], [0.486, 5.993, 11.71], [4.053, 10.207, 8.462], [3.452, 9.07, 7.46], [10.32, 10.194, 5.827], [0.429, 7.787, 7.111], [9.6, 4.135, 7.325], [5.134, 0.248, 15.082], [5.074, 0.234, 9.546], [0.727, 4.237, 5.37], [4.099, 5.236, 13.697], [5.31, 1.728, 8.993], [0.792, 7.503, 11.396], [1.226, 7.245, 8.459], [0.24, 4.218, 8.444], [1.354, 8.247, 14.818], [5.361, 7.169, 6.942], [0.87, 9.965, 8.282], [9.397, 2.346, 5.336], [8.802, 9.343, 12.662], [0.55, 1.353, 10.254], [4.699, 8.564, 6.555], [6.198, 3.48, 10.462], [9.644, 3.925, 5.738], [10.428, 0.563, 8.957], [2.134, 8.15, 12.007], [9.046, 10.422, 9.377], [4.219, 6.012, 6.875], [7.773, 5.666, 7.97], [6.551, 6.678, 5.95], [10.235, 2.626, 10.958], [10.476, 7.025, 17.666], [10.251, 3.824, 9.89], [0.819, 9.331, 6.782], [0.524, 3.092, 12.299], [2.749, 7.837, 8.297], [1.814, 3.294, 6.217], [8.285, 7.962, 9.151], [9.164, 0.3, 13.275], [4.815, 1.184, 16.382], [5.437, 5.523, 12.724], [9.067, 6.043, 14.544], [6.019, 4.172, 6.605], [0.948, 5.666, 8.555], [7.91, 9.404, 9.767], [6.456, 9.936, 9.393], [9.992, 1.498, 7.704], [10.25, 8.545, 12.414], [1.41, 1.772, 5.806], [4.803, 3.08, 9.691], [2.364, 9.515, 6.331], [7.235, 5.285, 6.46], [4.999, 9.182, 15.588], [3.653, 2.897, 10.818], [0.603, 7.852, 9.844], [7.288, 2.89, 11.527], [6.987, 5.634, 12.227], [4.112, 3.984, 8.522], [5.928, 7.349, 8.47], [10.37, 1.303, 6.122], [7.07, 6.252, 10.698], [8.674, 2.194, 11.011], [1.483, 3.366, 7.814], [7.925, 9.303, 11.354], [4.359, 0.236, 11.001], [7.796, 4.239, 12.224], [10.395, 5.25, 14.221], [8.346, 4.826, 5.344], [1.641, 1.239, 19.801], [3.512, 5.214, 21.691], [10.511, -0.037, 21.688], [1.66, 3.856, 19.888], [7.011, 7.741, 21.501], [2.73, 4.766, 12.974], [7.022, 1.403, 17.99], [3.651, 7.944, 19.299], [5.221, 3.88, 19.487], [1.352, -0.048, 16.279], [5.38, 9.069, 19.632], [10.512, 3.74, 23.077], [3.282, 9.711, 18.347], [8.76, 2.446, 23.448], [8.771, 1.41, 19.892], [1.762, 1.077, 21.97], [4.258, 0.784, 13.894], [5.261, 7.699, 23.456], [3.512, 3.738, 23.073], [6.276, 7.002, 15.573], [5.264, 1.076, 21.971], [7.475, 6.696, 17.755], [3.478, 4.247, 17.72], [9.114, 9.852, 16.295], [3.51, 2.487, 21.487], [8.704, 0.244, 18.192], [2.876, 1.778, 17.776], [1.766, 4.886, 23.507], [3.512, -0.04, 21.685], [8.762, 6.332, 21.988], [1.761, 2.446, 23.441], [4.51, 4.027, 14.734], [0.281, 8.626, 16.346], [8.762, 10.143, 23.504], [10.513, 5.216, 21.695], [7.052, 7.947, 19.332], [10.511, 8.996, 23.083], [5.205, 0.108, 18.227], [6.858, 9.37, 17.655], [5.262, 2.445, 23.443], [10.504, 2.491, 21.49], [9.295, 5.381, 17.965], [5.262, 4.885, 23.506], [10.501, 7.933, 19.478], [10.503, 7.743, 21.502], [8.759, 7.7, 23.463], [5.229, 6.497, 19.716], [7.01, 2.489, 21.488], [6.0, 4.718, 17.114], [8.761, 1.079, 21.973], [6.904, 2.776, 19.452], [5.264, 6.328, 21.984], [7.013, 3.738, 23.076], [8.691, 9.13, 19.467], [5.161, 1.319, 19.795], [4.186, 7.0, 17.504], [3.599, 2.969, 16.143], [3.512, 8.994, 23.08], [7.014, 5.214, 21.693], [1.763, 10.141, 23.502], [10.53, 2.773, 19.323], [5.261, 10.141, 23.502], [1.759, 7.7, 23.455], [8.764, 4.887, 23.508], [7.439, 8.833, 15.58], [3.243, 2.907, 19.412], [7.012, 8.994, 23.082], [8.51, 3.924, 19.184], [1.762, 6.329, 21.985], [7.013, -0.039, 21.688], [3.51, 7.739, 21.499], [8.922, 6.545, 19.808], [6.746, 1.901, 12.67], [1.522, 0.277, 13.275], [7.825, 1.321, 13.9], [4.513, 7.467, 15.794], [0.158, 4.106, 17.792], [9.18, 7.484, 15.365], [0.979, 4.788, 12.864], [1.731, 0.374, 18.072], [8.314, 5.208, 15.888], [1.956, 2.759, 15.155], [6.773, 0.304, 14.947], [10.343, 1.415, 17.789], [7.733, 8.769, 13.704], [1.847, 7.121, 19.793], [8.876, 2.241, 14.954], [1.434, 9.04, 13.304], [3.062, 1.429, 12.191], [0.276, 1.481, 15.086], [0.568, 9.468, 18.384], [4.815, 5.271, 18.333], [3.801, 6.579, 14.552]]}, "run_times": ["melt and quench of 2 cells with the learned potential PET-MAD, 64 runs (165 atoms): 2,062 to 5,563 s each on 4 vCPUs (AMD EPYC, Intel Xeon).", "r²SCAN relaxation, 128 runs (165 atoms): 349 to 7,947 s each on 16 vCPUs (AMD EPYC, Intel Xeon).", "HSE06 single point, 4 runs (165 atoms): 695 to 924 s each on 16 vCPUs (AMD EPYC)."]}